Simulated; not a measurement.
{"formula": "Sr2FeRhO6", "space_group": "R-3", "property": "lattice thermal conductivity", "of": {"temperature_K": 300}, "method": {"name": "the phonons' Boltzmann equation with three-phonon, four-phonon and isotope scattering but none by electrons or spins, and wave-like tunnelling between branches, on forces from r²SCAN+U", "program": "The DFT code, phono3py 4.13 and FourPhonon 1.3, with our own scripts for the force constants", "known_error": "In our test on six metals, against the lattice's part in published calculations that have the electrons' scattering, three came within 15% and three were about 2 to 4 times too high, and four carbides and nitrides that we checked for their high values were 4 to 9 times too high."}, "notes": ["The crystal is taken as perfectly ordered, and any mixing of its elements on one kind of site, as in a solid solution, would usually lower the conductivity, and greatly if their masses differ widely.", "The conductivity is a mean over directions, for the perfect lattice as it is at 0 K, whether or not that survives to this temperature.", "The force constants were fitted to the forces in 142 randomly displaced supercells, without the long-range forces of Born charges, which need a gap.", "The forces are those of the ferromagnetic state that was calculated, at 0 K. Heat that the spins carry is left out, and so is their scattering of phonons. That scattering would lower the lattice's part, above all where the spins are disordered.", "The strongest bonds set the cubic forces' share, which says little of a loosely held atom.", "The carriers' medians are weighted by the heat that each mode carries, and that of the free path needn't be the product of the other two. These medians follow whichever modes still carry the heat, so more scattering can raise them.", "Branches are counted from the lowest at each wavevector.", "The phonons' mesh has 1,215 wavevectors, and a listed mode's share of the heat is that of all its equivalent wavevectors together. The modes nearest Γ also stand for the longer waves that the mesh misses, so their shares, and those of the lowest frequencies, depend on the mesh. The four-phonon rates are sampled at random, so the lifetime and share of a mode that is scattered mostly that way can be far off.", "Tunnelling between branches is in the conductivity, and is left out of the shares of the heat and of the medians.", "The heat capacity and the diffusivity too are the vibrations' alone.", "The supercells' electrons are smeared by 0.2 eV, which weakens any anomaly that comes from the Fermi surface.", "Wavevectors q are in the reciprocal axes of the conventional cell.", "The remaining notes are on the crystal's structure and ground state.", "r²SCAN+U can choose the wrong magnetic order, or give one to a crystal that really has none."], "caution": "Some of these results are doubtful; see the notes after them.", "values": {"conductivity_W_per_m_K": 2.7, "conductivity_by_axis_W_per_m_K": {"a": 2.5, "b": 2.5, "c": 3.0}, "isotopically_pure_conductivity_W_per_m_K": 2.7, "conductivity_in_100_nm_grains_W_per_m_K": 2.5, "conductivity_by_axis_within_one_100_nm_grain_W_per_m_K": {"a": 2.4, "b": 2.4, "c": 2.9}, "frequency_below_which_heat_is_carried_in_100_nm_grains_cm-1": {"50%": 124, "90%": 358}, "percent_of_heat_by_the_lowest_three_branches_in_100_nm_grains": 42, "lattice_thermal_diffusivity_mm2_per_s": 0.94, "isochoric_heat_capacity_MJ_per_m3_K": 2.82, "heat_carriers": {"median_free_path_nm": 2.6, "median_speed_km_per_s": 2.4, "median_lifetime_ps": 1.1, "percent_of_heat_capacity_that_carries_half_the_heat": 7.7}, "frequency_below_which_heat_is_carried_cm-1": {"50%": 113, "90%": 354}, "percent_of_heat_by_frequency_cm-1": {"0 to 50": 11, "50 to 100": 34, "100 to 150": 10, "150 to 200": 18, "200 to 250": 6, "250 to 300": 4, "300 to 350": 7, "350 to 400": 5, "400 to 450": 2, "over 450": 4}, "percent_of_heat_by_branch": {"1": 16, "2": 20, "3": 8, "4": 4, "5": 3, "6": 1, "7 to 30": 48}, "modes_that_carry_the_most_heat": [{"branch": 2, "at": "q = (0, 1/9, 1/5)", "equivalent_wavevectors": 6, "frequency_cm-1": 32, "speed_km_per_s": 3.7, "lifetime_ps": 8.9, "percent_of_heat": 1.6}, {"branch": 3, "at": "q = (0, 0, 1/5)", "equivalent_wavevectors": 2, "frequency_cm-1": 33, "speed_km_per_s": 6.5, "lifetime_ps": 8.2, "percent_of_heat": 1.2}, {"branch": 1, "at": "q = (1/9, 0, 0)", "equivalent_wavevectors": 6, "frequency_cm-1": 23, "speed_km_per_s": 4.0, "lifetime_ps": 3.9, "percent_of_heat": 1.0}, {"branch": 2, "at": "q = (0, 1/9, 2/5)", "equivalent_wavevectors": 6, "frequency_cm-1": 46, "speed_km_per_s": 3.4, "lifetime_ps": 8.2, "percent_of_heat": 1.0}, {"branch": 2, "at": "q = (1/9, 0, 2/5)", "equivalent_wavevectors": 6, "frequency_cm-1": 45, "speed_km_per_s": 3.5, "lifetime_ps": 5.6, "percent_of_heat": 0.7}, {"branch": 2, "at": "q = (1/9, 0, 1/5)", "equivalent_wavevectors": 6, "frequency_cm-1": 31, "speed_km_per_s": 3.6, "lifetime_ps": 3.6, "percent_of_heat": 0.6}, {"branch": 2, "at": "q = (1/9, 1/9, 0)", "equivalent_wavevectors": 6, "frequency_cm-1": 49, "speed_km_per_s": 3.4, "lifetime_ps": 5.0, "percent_of_heat": 0.6}, {"branch": 3, "at": "q = (1/9, 0, 1/5)", "equivalent_wavevectors": 6, "frequency_cm-1": 60, "speed_km_per_s": 6.0, "lifetime_ps": 1.3, "percent_of_heat": 0.6}], "heat_capacity_weighted_anharmonic_linewidth_percent_of_frequency": 4.0, "cubic_forces_at_classical_thermal_displacements_percent_of_harmonic": 16, "four_phonon_percent_of_heat_carrying_phonons_scattering": 18, "tunnelling_percent_of_conductivity": 18}, "structure": {"cell": {"a": 5.559, "c": 13.509}, "sites": [["Sr", "6c", 0, 0, 0.25], ["Fe", "3a", 0, 0, 0], ["Rh", "3b", 0, 0, 0.5], ["O", "18f", 0.0034, 0.4672, 0.2494]], "relaxed_in": "r²SCAN+U (U = 2.5 eV on Fe)", "starting_structure": "a calculated one, made by putting other elements into a structure from the Materials Project or the Crystallography Open Database and relaxing it with the learned potential PET-OMat"}, "ground_state": {"method": "r²SCAN+U", "program": "dft", "energy_above_hull_meV_per_atom": 0, "magnetic_order": "ferromagnetic"}, "notes_on_the_results": {"notes": ["In r²SCAN+U the crystal has no gap, or one of under 0.1 eV. Heat that electrons carry, which is most of a good metal's, is left out, and so is their scattering of phonons. In our test, InAs, InSb and black phosphorus, whose calculated gaps are under 0.1 eV, came within 13% of their measured conductivities. Cu, TiC and θ-TaN came within 15% of the lattice's part in published calculations that have that scattering, but W was 4 times as high. Al was about 2 to 3.5 times as high as published even without it. TiN, HfN, TaC and NbC, which were checked for their high values, were 4 to 9 times as high as published lattice parts.", "The conductivity would be 21% higher without four-phonon scattering, and 4% lower in the relaxation-time approximation.", "Our own correction for the longest sound waves, which phono3py's mesh samples poorly, gives 3% of the conductivity.", "The grains' walls are taken to scatter every phonon. The conductivity in grains includes 0.48 W/(m K) of tunnelling, which was calculated again with the walls' scattering added to the modes' widths. The values by axis within one grain include tunnelling.", "Tunnelling isn't calculated again for the mean values without four-phonon scattering and with one isotope of each element, but is held at 0.48 W/(m K).", "By the fitted force constants, the lowest optical mode at Γ is 37 cm⁻¹, with 97% of its kinetic energy on O; and the lowest mode of the waves that double the cell, at q = (0, 1/2, 1), is 55 cm⁻¹, with 65% of its kinetic energy on O and 35% on Sr. Under 40 cm⁻¹ the fit can be off by tens of cm⁻¹, and can hide a weak instability. A mode can be low because its atoms are heavy, so these shares needn't show which atom is held most loosely.", "A separate calculation of its harmonic spectrum, by frozen waves, found no imaginary mode at its own wavevectors.", "The remaining notes are on the crystal's structure and ground state.", "The Rh ions lie on a symmetry axis and, by a rough count from the net moment, may have their d level partly filled. Uniform strains that split it led to no clearly lower state, but no run started from a Jahn–Teller distortion that alternates from ion to ion. So r²SCAN+U could have missed a gap that needs such a distortion, or an order of the orbitals or charges.", "The crystal comes out as a metal with its U, which suits insulators: a U favours moments, and an order of charges or orbitals that would open a gap can be missed.", "The ground state leaves out spin–orbit coupling, which is strong on Rh, and can change or remove the moments, and with them the order and any gap."]}, "run_times": {"this_property": ["Drawing of randomly displaced supercells: 4 s on 4 vCPUs (Intel Xeon).", "r²SCAN+U single point, 146 runs (spin-polarised): from 23 s (30 atoms, 60 k-points) to 2.5 min (50 atoms, 98 k-points) on 16 vCPUs (AMD EPYC), summing to 2.0 h.", "phono3py and FourPhonon, phonon Boltzmann transport with three-phonon scattering and randomly sampled four-phonon processes, after a fit of force constants to given forces (10 atoms, 1,215 three-phonon q-points): 4.5 min on 16 vCPUs (AMD EPYC).", "Together these used 33 vCPU-hours."]}}